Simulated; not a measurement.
{"fragment": "CH3CH2NHCH3", "formula": "C3H9N", "face": "Ru(10-15)", "about": "Part of a network of reactions for the thermal atomic layer deposition of Ru on itself. The slab was cut from the crystal at rev-vdW-DF2's lattice (a = 2.711, c = 4.276 Å), and is 7.2 Å thick, with its lowest 50% of atoms held. It has narrow (0001) terraces, between steps of both close-packed sorts. In rev-vdW-DF2's tests of this slab with Cl, CO and an adatom, a finer k-mesh than the energies' moved an energy of adsorption by up to 0.01 eV (0.6%), a wider cell (where the site was the same) by 0.01 eV (0.6%), and more held layers by 0.13 eV (7.0%), where the percentages are of those energies' mean size.", "method": "Plane-wave PAW DFT. rev-vdW-DF2 made the structures and vibrations, from starts that learned potentials proposed, and r²SCAN+rVV10, optB88-vdW and RPBE are single points on those structures. optB88-vdW is close kin to rev-vdW-DF2, so their agreement shows little, and RPBE has no dispersion, so it binds large fragments too weakly. A star marks what is adsorbed. Each fragment is alone in its cell on a clean face, where a film that grows is crowded and rough. Energies are electronic, with no zero-point energy unless they say so. The slab is Ru80, with its lowest 40 atoms held, in a cell of 1.35 nm² by 25 Å, with a dipole correction. Its k-mesh is 2×2 shifted for structures and 3×3 for energies, which are extrapolated from a Gaussian smearing of 0.2 eV. Each energy had a search for lower electronic states. rev-vdW-DF2's also tested for a magnet, and the other methods have spin only where it found one. Free molecules and solids were relaxed in rev-vdW-DF2 too, in cells and meshes of their own, and each method has one cutoff for them and the slab. Atoms count as bonded within 1.22 times the sum of their covalent radii plus 0.1 Å, and hollows of different stacking aren't told apart. Wavenumbers are with the slab held still, so by the reduced mass the stretch of a bond to one of its atoms is too low, by up to about half where that atom is much the lighter.", "search": "The learned potential PET-MAD relaxed 112 starts, which were made by docking it at random sites. It then tried 64 changes to the lowest. Another learned potential relaxed 144 more starts. DFT relaxed 5 of the proposed structures.", "known_errors": ["Against 9 binding energies of H, O and small molecules on Ru, Rh and Ir, derived from measurements, the mean absolute error was 0.33 eV (29% of the mean size) in rev-vdW-DF2, 0.49 (43%) in r²SCAN+rVV10, 0.33 (29%) in optB88-vdW and 0.29 (25%) in RPBE. In rev-vdW-DF2, all of them were too strong. RPBE's error is mostly that of NH₃ and two alkanes, which it binds too weakly or not at all. In rev-vdW-DF2, 7 differences between them of over 0.2 eV (0.61 on average) were 25% off, and 100% had the right sign. So rev-vdW-DF2 missed our pass mark (0.2 eV and 25%, with differences under 50% off and 85% right in sign). Trends between faces are barely tested. No measured case had a halogen, a precursor or a large ligand, or was on Mo or a compound.", "A random 75 early fragments were searched again, about three times as hard and from another seed. In rev-vdW-DF2 that found a state over 0.1 eV lower (3% of a mean formation energy) in 6 of them, by at most 0.8 eV. The larger ones among them had had about 50 to 65 starts on PET-MAD, where later ones have 112."], "adsorption_energy_eV": {"reaction": "CH3CH2NHCH3(g) → CH3CH2NHCH3*", "rev-vdW-DF2": -1.77, "r²SCAN+rVV10": -2.06, "optB88-vdW": -1.78, "RPBE": -0.65, "range": "1.41 eV, 90% of their mean size (0.29 eV without RPBE)", "signs": "agree"}, "formation_energy_eV": {"reaction": "3 CH4(g) + NH3(g) → CH3CH2NHCH3* + 3 H2(g)", "rev-vdW-DF2": 0.67, "r²SCAN+rVV10": 0.67, "optB88-vdW": 0.65, "RPBE": 2.25, "range": "1.60 eV, 151% of their mean size (0.02 eV without RPBE)", "signs": "agree"}, "desorption": {"about": "Whole, by detailed balance with an ideal gas, assuming that every collision sticks with no barrier, on 15 sites a nm². It may react sooner. The adsorbate's atoms vibrate harmonically on a rigid slab, with imaginary modes and those under 50 cm⁻¹ raised to that, which understates the entropy of what is loosely bound.", "°C": [200, 300, 400], "rev-vdW-DF2_zero_point_change_on_adsorbing_eV": 0.03, "free_energy_of_adsorption_at_10_Pa_eV": {"rev-vdW-DF2": [-0.46, -0.2, 0.07], "r²SCAN+rVV10": [-0.75, -0.49, -0.23], "optB88-vdW": [-0.47, -0.21, 0.06], "RPBE": [0.66, 0.93, 1.19]}, "log10_rate_constant_per_s": {"rev-vdW-DF2": [-0.9, 2.3, 4.4], "r²SCAN+rVV10": [-4.0, -0.3, 2.3], "optB88-vdW": [-1.0, 2.2, 4.4], "RPBE": [11.1, 12.1, 12.8], "range": [15.1, 12.4, 10.5], "range_without_RPBE": [3.1, 2.6, 2.1]}}, "in_rev-vdW-DF2": {"bonded": "N to 1 Ru", "bonds_to_the_slab_Å": {"N8–Ru(s)": [2.2]}, "own_bonds_Å": {"C1–C5": 1.52, "C5–N8": 1.49, "N8–C10": 1.48}, "bader_charge_e": 0.12, "bader_charges_e": {"C1": -0.04, "C5": 0.32, "N8": -0.97, "C10": 0.28}, "work_function_eV": {"clean": 4.87, "with_it": 3.91}, "d_band_centre_of_the_bonded_atoms_when_clean_eV": -1.32, "largest_move_of_a_slab_atom_Å": 0.04, "wavenumbers_cm-1": "43 48 78 144 162 184 233 292 376 387 461 793 835 973 998 1005 1041 1070 1136 1196 1267 1299 1341 1384 1392 1410 1428 1436 1447 1506 2589 2889 2900 2906 2955 2975 2993 3001 3226", "poses_and_their_eV_above_it_on_the_structures_mesh": [["N to 1 Ru", 0.0], ["N to 1 Ru", 0.05], ["N to 1 Ru", 0.23]], "structure_Å": "C1 0.00 0.00 2.44; H2 -0.96 0.26 1.95; H3 0.90 0.23 1.80; H4 0.11 0.68 3.29; C5 0.04 -1.45 2.88; H6 -0.61 -1.59 3.77; H7 1.06 -1.75 3.16; N8 -0.42 -2.39 1.82; H9 -1.35 -2.09 1.50; C10 -0.55 -3.76 2.37; H11 -1.17 -3.77 3.28; H12 -1.02 -4.41 1.61; H13 0.45 -4.15 2.62; Ru(s) 0.63 -2.32 -0.11"}, "run_times": ["a search for a fragment's poses with the learned potential PET-MAD (93 atoms): 608 s on 16 vCPUs (AMD EPYC).", "relaxations with a learned potential, and not DFT (93 atoms): 42 s on one shared H100.", "rev-vdW-DF2 relaxation of a slab, 6 runs (80 to 93 atoms): 45 to 770 s each on 16 vCPUs (AMD EPYC, Intel Xeon).", "rev-vdW-DF2 single point on a slab, with a search for lower electronic states, 3 runs (80 to 93 atoms): 31 to 894 s each on 16 vCPUs (AMD EPYC, Intel Xeon).", "r²SCAN+rVV10 single point on a slab, with a search for lower electronic states, 2 runs (80 to 93 atoms): 170 to 265 s each on 16 vCPUs (AMD EPYC).", "optB88-vdW single point on a slab, with a search for lower electronic states, 2 runs (80 to 93 atoms): 45 to 230 s each on 16 vCPUs (AMD EPYC, Intel Xeon).", "RPBE single point on a slab, with a search for lower electronic states, 2 runs (80 to 93 atoms): 39 to 107 s each on 16 vCPUs (AMD EPYC, Intel Xeon).", "rev-vdW-DF2 force constants of an adsorbate by finite differences in the DFT code, 3 runs (93 atoms): 687 to 811 s each on 16 vCPUs (AMD EPYC, Intel Xeon)."]}